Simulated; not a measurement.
{"material": "amorphous SiO₂/largely crystalline HfO₂ with an oxide layer of 75% Y and 25% Ti", "family": "dipole layers between amorphous silica and largely crystalline hafnia", "design": {"dopant": "Ti", "codopant": "Y", "share": 75}, "added_cations_1e14_per_cm2": {"Ti": 1.81, "Y": 5.44}, "method": "Learned potentials made this structure. NEP89 quenched the two films, and PET-MAD relaxed them, and then, with every mass set to 25 u, melted the middle of the stack at 5000 K, held it at 3200 K for 4.5 ps, cooled it to 1400 K in 9 ps and then to 100 K, and relaxed it. r²SCAN at 500 eV (PAW, Γ point, dipole correction) then relaxed it for up to 12 steps, towards 0.12 eV/Å. Atoms tagged 0 stayed where the potentials put them, and those tagged 2 moved as one body. The undoped stacks' and crystalline oxides' values were calculated beforehand in the DFT code, with the same PAW files. A threshold shift is the vacuum step of a blank, which is the same stack with a layer of HfO₂, less this stack's.", "check_against_measurements": "This method missed its check: for six elements, differences between mean shifts were 0.32 V off, where 0.25 was allowed and predicting no change gives 0.44. That supports a large change's direction, and not its size. The other quantities are unchecked. Measured with Ti alone, in other stacks: about +0.25 V for 1 nm of its oxide (Maeng et al., Applied Physics Letters 96, 082905, 2010). Measured with Y alone, in other stacks: −0.14 V for 0.1 nm of its oxide, and −0.22 V for 0.7 nm (Zheng et al., IEEE Transactions on Electron Devices, 2022).", "limits": "There is no silicon channel, gate metal or fixed charge, and the layer was put at the interface by hand. The potentials have no explicit long-range electrostatics. PET-MAD's energies favour large dipoles more than r²SCAN's do, so it probably exaggerates differences between layers. The slab's free faces can set its gap. The melt's height is fixed by an assumed volume for each oxide, which the added thickness mostly repeats.", "note": "This is one small glass. Its step scatters from glass to glass by 0.6 to 1.2 V, depending on the layer, so only the mean of many is a prediction. A state's shares are as the DFT code divides it among the atoms, and another division would give other shares.", "zero_of_the_shifts": "The blank only adds HfO₂ to HfO₂, which should shift nothing, yet its vacuum step lies 0.26 ± 0.05 V from that of the stack with no layer, for an unknown cause. So the zero of these shifts is unsure by about that much, and those from the blank were mostly more negative than the measured ones. This layer's mean shift is negative from the blank and positive from the stack with no layer, so the calculation doesn't show which way it moves a threshold.", "threshold_shift_of_all_cells_V": {"mean": -0.217, "standard_error": 0.07, "cells": 128, "mean_from_the_stack_with_no_layer": 0.047}, "r2SCAN": {"vacuum_step_hafnia_less_silica_eV": -0.842, "slab_gap_eV": 3.465, "highest_filled_state_shares": {"O": 0.95, "Si": 0.0, "Hf": 0.04, "Y": 0.0, "Ti": 0.0}, "lowest_empty_state_shares": {"O": 0.21, "Si": 0.01, "Hf": 0.0, "Y": 0.02, "Ti": 0.76}, "threshold_shift_V": -0.707, "largest_force_left_eV_per_angstrom": 0.109, "dopants": {"Ti": {"effective_coordination_number": 4.02, "oxygen_bond_angstrom": 1.855, "share_of_its_oxygens_on_Si": 0.5, "share_of_its_oxygens_on_Hf": 0.12}, "Y": {"effective_coordination_number": 4.81, "oxygen_bond_angstrom": 2.238, "share_of_its_oxygens_on_Si": 0.61, "share_of_its_oxygens_on_Hf": 0.3}}, "Si_O_Si_bridges": 40, "oxygens_on_one_Si": 16, "O_O_bonds": 0}, "structure_from_the_learned_potentials": {"cell_angstrom": [10.5, 10.5, 29.0], "elements": "O O Si O O O O O O O Si O O O Si Si O O Si Si O O Si Si O O Si O Si Si O Si Si Si Si Si O Si Si O Si O Si O O O O O Si O O O O O O Si O O O O O O O Si O O Si O O O O O Hf O O Hf O O O O O Hf Hf Hf O Hf O O O O Hf O O O Hf O O Hf Hf O O O O O O O Hf O O O Hf Hf Hf O O O O O O O O Hf O O O Hf Hf Hf O Hf O Hf O O Hf O O O O Hf Hf Hf O O O Y O O Y O O Y O Y O Ti Y Y O Ti O O O O O", "tags": "010111010010110100001001011111000111000000000101000011110111110111111000211212212211112222212211112211211212211121122121221121121222211211221221111111111111111111111", "positions_angstrom": [[8.918, 8.432, 8.287], [3.126, 10.429, 12.198], [9.775, 1.052, 7.053], [7.776, 10.1, 10.041], [9.568, 8.307, 10.881], [5.474, 0.683, 10.956], [4.837, 8.443, 7.885], [6.524, 4.461, 13.825], [6.283, 1.078, 8.501], [0.777, 1.049, 6.466], [6.22, 7.797, 11.763], [5.702, 6.305, 5.457], [0.721, 0.58, 11.19], [2.573, 6.58, 11.336], [7.134, 6.383, 6.329], [1.593, 0.45, 12.568], [3.78, 4.45, 5.202], [2.109, 9.531, 5.341], [1.842, 8.138, 6.182], [5.511, 2.351, 7.855], [7.205, 8.664, 12.738], [2.535, 3.349, 7.155], [4.111, 5.93, 5.852], [8.602, 3.422, 10.349], [6.579, 3.515, 7.632], [0.964, 9.822, 13.539], [0.355, 1.552, 9.926], [4.172, 4.505, 11.637], [4.92, 8.693, 16.158], [8.392, 8.59, 9.844], [4.159, 5.885, 7.476], [8.142, 3.76, 7.354], [2.794, 3.078, 8.724], [8.077, 4.644, 13.133], [2.567, 2.543, 14.661], [7.357, 9.618, 14.085], [8.94, 2.442, 6.754], [2.239, 0.499, 6.039], [9.228, 8.556, 6.696], [8.087, 7.658, 5.927], [5.133, 6.892, 8.319], [8.111, 5.044, 6.329], [3.501, 2.99, 5.891], [4.367, 2.756, 8.924], [4.866, 2.257, 6.381], [10.081, 2.806, 10.596], [2.849, 6.98, 5.534], [4.67, 6.413, 9.81], [3.508, 9.333, 8.214], [3.264, 0.193, 7.32], [6.653, 6.576, 7.871], [2.259, 8.384, 7.751], [7.068, 7.664, 10.374], [1.771, 3.935, 14.937], [8.544, 6.167, 13.467], [4.257, 10.156, 11.078], [0.204, 7.961, 6.239], [2.622, 4.501, 9.541], [7.526, 2.22, 10.479], [5.525, 6.661, 12.69], [4.867, 8.742, 11.593], [8.789, 3.462, 13.948], [8.663, 4.085, 8.865], [6.804, 0.865, 10.016], [3.469, 9.843, 9.722], [8.196, 4.471, 11.514], [3.448, 5.512, 10.522], [1.79, 1.986, 9.319], [1.823, 1.855, 13.35], [9.102, 10.183, 6.444], [2.8, 1.732, 5.108], [9.939, 0.973, 8.673], [10.399, 8.026, 23.465], [5.1, 10.198, 20.031], [8.746, 2.735, 19.758], [6.899, 2.778, 23.467], [1.713, 5.167, 20.273], [1.652, 4.071, 23.839], [3.399, 1.303, 22.078], [6.905, 5.13, 18.15], [10.397, 9.277, 21.881], [3.399, 2.776, 23.465], [5.375, 1.146, 18.073], [10.405, 9.486, 19.789], [7.196, 10.485, 18.169], [8.467, 6.487, 18.618], [8.649, 1.632, 23.892], [3.399, 6.554, 22.08], [6.9, 6.553, 22.079], [8.647, 9.321, 23.839], [8.649, 5.44, 22.367], [8.656, 0.073, 20.29], [10.4, 6.555, 22.076], [1.648, 1.63, 23.89], [1.56, 1.394, 18.093], [5.307, 7.109, 16.492], [6.531, 7.504, 19.112], [10.414, 3.939, 19.721], [3.399, 8.027, 23.467], [5.148, 1.63, 23.891], [10.287, 0.159, 18.128], [10.403, 5.584, 18.471], [10.398, 1.304, 22.079], [8.557, 7.141, 16.815], [3.667, 7.433, 19.065], [5.15, 6.88, 23.891], [5.141, 6.194, 18.412], [6.898, 9.276, 21.883], [10.398, 4.028, 21.885], [6.869, 2.536, 18.073], [7.04, 9.304, 19.761], [8.649, 1.464, 18.13], [6.9, 8.025, 23.466], [1.708, 0.065, 20.16], [3.5, 5.768, 14.195], [5.145, 4.071, 23.84], [8.645, 4.073, 23.841], [3.421, 4.93, 18.227], [6.899, 1.304, 22.08], [5.241, 2.576, 19.961], [8.651, 6.88, 23.892], [5.149, 0.19, 22.366], [8.9, 8.154, 19.616], [1.565, 2.701, 19.766], [3.399, 4.027, 21.881], [3.47, 3.558, 19.789], [6.896, 3.755, 19.746], [1.648, 0.191, 22.364], [5.173, 5.134, 20.203], [5.149, 5.441, 22.367], [5.148, 9.321, 23.84], [8.647, 0.192, 22.366], [6.898, 4.026, 21.883], [1.307, 8.083, 19.468], [3.259, 9.353, 19.365], [1.647, 9.321, 23.837], [2.254, 9.953, 17.674], [8.581, 5.182, 20.272], [3.399, 9.275, 21.882], [10.399, 2.777, 23.467], [1.838, 6.371, 18.633], [1.648, 5.441, 22.367], [1.648, 6.88, 23.892], [1.246, 7.304, 14.034], [3.474, 1.892, 18.387], [1.602, 9.117, 15.749], [4.085, 3.014, 14.216], [1.842, 6.981, 16.646], [7.361, 6.937, 15.233], [3.639, 8.796, 15.133], [8.737, 8.924, 14.601], [3.331, 7.626, 13.026], [5.321, 1.418, 16.188], [6.8, 2.292, 14.988], [10.489, 2.804, 17.81], [1.491, 5.854, 15.183], [10.232, 3.219, 15.586], [9.874, 8.0, 12.936], [8.601, 1.84, 16.171], [4.636, 4.669, 13.352], [6.252, 9.011, 15.186], [4.763, 9.523, 17.535], [7.167, 0.631, 13.749], [10.361, 5.394, 15.544], [1.928, 1.644, 15.924]]}, "structure_after_r2SCAN": {"cell_angstrom": [10.5, 10.5, 29.0], "elements": "O O Si O O O O O O O Si O O O Si Si O O Si Si O O Si Si O O Si O Si Si O Si Si Si Si Si O Si Si O Si O Si O O O O O Si O O O O O O Si O O O O O O O Si O O Si O O O O O Hf O O Hf O O O O O Hf Hf Hf O Hf O O O O Hf O O O Hf O O Hf Hf O O O O O O O Hf O O O Hf Hf Hf O O O O O O O O Hf O O O Hf Hf Hf O Hf O Hf O O Hf O O O O Hf Hf Hf O O O Y O O Y O O Y O Y O Ti Y Y O Ti O O O O O", "tags": "010111010010110100001001011111000111000000000101000011110111110111111000211212212211112222212211112211211212211121122121221121121222211211221221111111111111111111111", "positions_angstrom": [[8.918, 8.432, 8.287], [3.223, 10.305, 12.193], [9.775, 1.052, 7.053], [7.782, 10.083, 10.026], [9.708, 8.397, 10.814], [5.502, 0.679, 10.948], [4.837, 8.443, 7.885], [6.811, 4.529, 13.834], [6.283, 1.078, 8.501], [0.777, 1.049, 6.466], [6.374, 7.781, 11.678], [5.702, 6.305, 5.457], [0.819, 0.559, 11.163], [2.644, 6.53, 11.34], [7.134, 6.383, 6.329], [1.723, 0.441, 12.52], [3.78, 4.45, 5.202], [2.109, 9.531, 5.341], [1.842, 8.138, 6.182], [5.511, 2.351, 7.855], [7.326, 8.703, 12.6], [2.535, 3.349, 7.155], [4.111, 5.93, 5.852], [8.637, 3.396, 10.326], [6.579, 3.515, 7.632], [1.077, 9.869, 13.524], [0.384, 1.527, 9.917], [4.346, 4.488, 11.55], [5.179, 8.672, 15.936], [8.472, 8.606, 9.84], [4.159, 5.885, 7.476], [8.142, 3.76, 7.354], [2.794, 3.078, 8.724], [8.31, 4.658, 13.045], [2.945, 2.461, 14.507], [7.58, 9.687, 13.903], [8.94, 2.442, 6.754], [2.239, 0.499, 6.039], [9.228, 8.556, 6.696], [8.087, 7.658, 5.927], [5.133, 6.892, 8.319], [8.111, 5.044, 6.329], [3.501, 2.99, 5.891], [4.367, 2.756, 8.924], [4.866, 2.257, 6.381], [10.11, 2.775, 10.593], [2.849, 6.98, 5.534], [4.709, 6.403, 9.799], [3.508, 9.333, 8.214], [3.264, 0.193, 7.32], [6.653, 6.576, 7.871], [2.259, 8.384, 7.751], [7.214, 7.597, 10.31], [2.194, 3.836, 14.934], [8.825, 6.178, 13.292], [4.336, 10.101, 11.045], [0.204, 7.961, 6.239], [2.632, 4.489, 9.553], [7.555, 2.207, 10.462], [5.741, 6.637, 12.626], [4.994, 8.678, 11.459], [9.061, 3.442, 13.757], [8.663, 4.085, 8.865], [6.829, 0.858, 10.007], [3.483, 9.842, 9.717], [8.232, 4.485, 11.436], [3.51, 5.476, 10.512], [1.798, 1.973, 9.287], [2.042, 1.889, 13.204], [9.102, 10.183, 6.444], [2.8, 1.732, 5.108], [9.939, 0.973, 8.673], [10.865, 7.893, 23.093], [5.586, 10.093, 19.749], [9.168, 2.585, 19.398], [7.364, 2.645, 23.096], [2.174, 5.004, 19.922], [2.118, 3.938, 23.468], [3.865, 1.17, 21.706], [7.336, 5.0, 17.744], [10.863, 9.144, 21.51], [3.865, 2.644, 23.094], [5.808, 1.028, 17.8], [10.874, 9.326, 19.424], [7.612, 10.343, 17.828], [8.918, 6.347, 18.217], [9.115, 1.499, 23.52], [3.865, 6.421, 21.708], [7.366, 6.42, 21.708], [9.113, 9.188, 23.468], [9.115, 5.308, 21.995], [9.138, -0.066, 19.901], [10.866, 6.422, 21.704], [2.114, 1.497, 23.518], [2.006, 1.245, 17.825], [5.594, 7.078, 16.2], [6.99, 7.354, 18.767], [10.842, 3.797, 19.354], [3.865, 7.894, 23.095], [5.614, 1.498, 23.519], [10.732, -0.064, 17.694], [10.855, 5.45, 18.137], [10.864, 1.171, 21.707], [8.935, 7.036, 16.434], [4.127, 7.298, 18.756], [5.615, 6.748, 23.52], [5.581, 6.068, 18.07], [7.364, 9.143, 21.511], [10.864, 3.895, 21.513], [7.336, 2.417, 17.619], [7.508, 9.149, 19.407], [9.103, 1.273, 17.788], [7.366, 7.893, 23.095], [2.129, -0.027, 19.819], [3.739, 5.698, 14.056], [5.61, 3.938, 23.468], [9.111, 3.94, 23.47], [3.866, 4.813, 17.875], [7.365, 1.171, 21.708], [5.723, 2.458, 19.569], [9.117, 6.747, 23.52], [5.615, 0.057, 21.995], [9.366, 8.02, 19.196], [2.002, 2.585, 19.437], [3.864, 3.894, 21.51], [3.914, 3.44, 19.43], [7.363, 3.633, 19.354], [2.113, 0.058, 21.992], [5.633, 5.002, 19.838], [5.614, 5.308, 21.995], [5.614, 9.188, 23.468], [9.113, 0.059, 21.995], [7.364, 3.893, 21.512], [1.8, 7.927, 19.28], [3.731, 9.207, 19.122], [2.113, 9.188, 23.466], [2.675, 9.784, 17.458], [9.014, 5.046, 19.889], [3.865, 9.142, 21.51], [10.865, 2.644, 23.096], [2.3, 6.256, 18.354], [2.114, 5.308, 21.995], [2.113, 6.748, 23.52], [1.5, 7.297, 13.912], [3.905, 1.772, 18.096], [1.783, 9.07, 15.626], [4.43, 2.951, 14.015], [2.093, 6.907, 16.429], [7.573, 6.982, 14.953], [3.864, 8.764, 14.978], [8.942, 8.945, 14.39], [3.546, 7.595, 12.961], [5.631, 1.246, 15.919], [7.159, 2.292, 14.943], [10.906, 2.627, 17.487], [1.766, 5.763, 14.993], [10.616, 3.022, 15.241], [10.148, 8.006, 12.825], [9.067, 1.602, 15.828], [4.92, 4.652, 13.237], [6.483, 9.073, 15.0], [5.133, 9.433, 17.359], [7.443, 0.702, 13.552], [10.658, 5.208, 15.246], [2.377, 1.44, 15.688]]}, "run_times": ["melt and quench of 2 cells with the learned potential PET-MAD, 64 runs (165 atoms): 2,120 to 9,281 s each on 4 vCPUs (AMD EPYC, Intel Xeon).", "r²SCAN relaxation, 128 runs (165 atoms): 113 to 1,138 s each on 16 vCPUs (AMD EPYC, Intel Xeon).", "HSE06 single point, 4 runs (165 atoms): 720 to 931 s each on 16 vCPUs (Intel Xeon)."]}